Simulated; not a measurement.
{"material": "amorphous Si₀.₈Ta₀.₂O₁.₂₈N₀.₅₅ on GaN", "family": "amorphous insulators on GaN and silicon carbide", "design": {"channel": "GaN", "host": "Si", "guest": "Ta", "share": 0.2, "nitrogen": 0.3}, "what": "band alignment of amorphous Si₀.₈Ta₀.₂O₁.₂₈N₀.₅₅ on GaN(0001)", "method": "The line-up is the mean of 10 stacks in r²SCAN, and the insulator's edges are the median of 6 vibrating cells in dielectric-dependent PBE0. All were quenched with the learned potential PET-MAD. The channel's edges are HSE06's, with spin–orbit coupling. The code is our DFT code, but for the channel's lattice and spin–orbit shift and the permittivity, which are VASP's. The interfaces are abrupt, with no interlayer. A stack has a gap if r²SCAN gives it over 0.3 eV at its one k-point. The others are averaged in, and the barriers are unsound if they are the majority. The optical permittivity is from r²SCAN in VASP.", "check_against_measurements": {"summary": "Barriers for holes were compared with 18 photoemission values from three groups, mostly of simple oxides on GaN. A change of insulator within one group's values was 0.63 eV off, against 1.03 eV for predicting no change, but among the metal oxides alone it was hardly better than predicting no change. Barriers for electrons failed the same check (1.6 eV off, no better than no change), and oxynitrides, the interface's own dipole and the other properties are unchecked.", "properties": {"barrier for holes": {"bar": "missed, with an error in a change of 0.63 eV, where 0.5 was allowed and predicting no change gives 1.03", "least_change_taken_as_resolved": "0.65 eV"}}, "failed": {"barrier for electrons": "an error in a change of 1.63 eV, against a bar of 0.50 and 1.60 for predicting no change"}}, "known_limit": "Against 12 measured cases on GaN and SiC, ten of this method's conduction edges were within about 0.8 eV, as often high as low. MgO's was about 3 eV too low, and that of an oxide of Al and Ti 1.5 eV too high. So a change in the barrier for electrons between insulators was no better than predicting none.", "caveats": ["By our own rule, a cell is partly crystallised if its cations' strongest Bragg peak is over half a perfect crystal's. Glassy ones have 0.15 to 0.4 of it, and some lie between.", "The hybrid's gaps of these glasses can miss those of real films by about 2 eV either way. Silica's is 9.9 eV against a measured 8.9 (Afanas'ev and Stesmans, 2000), and MgO's barriers on GaN are 2.3 eV for holes and 0.1 for electrons, against a measured 1.2 and 2.8 (Supardan and colleagues, 2019)."], "against_photoemission": "This very pair wasn't compared. In the check's SiO₂ on GaN, the barrier for holes is within 0.1 eV of the median of 2 series of measurements (whose values span 1.2 eV). Nitrogen moves the valence edge, and this design may miss by another amount.", "percent_of_stacks_with_a_gap": 60.0, "channel_gap_ev": 3.154, "values": {"electron_barrier_ev": 1.93, "hole_barrier_ev": 0.862, "insulator_gap_ev": 5.947, "density_g_cm3": 3.555, "optical_permittivity": 2.974}, "standard_errors_of_sampling": {"electron_barrier_ev": 0.228, "hole_barrier_ev": 0.219, "insulator_gap_ev": 0.308, "density_g_cm3": 0.037, "optical_permittivity": 0.041}, "partly_crystallised_but_counted_with_the_rest": {"stacks": "0 of 10", "cells_of_the_glass": "0 of 6"}, "definitions": "The barrier for holes is the channel's valence edge less the insulator's, and that for electrons is the insulator's conduction edge less the channel's. By our own rule, the glass's valence edge passes over one filled level for every 20 anions, which in oxides usually puts it 0.2 to 0.7 eV under the highest, and with nitrogen can put it further. Its conduction edge passes over up to as many empty levels that are spread over fewer than ten atoms.", "run_times": ["r²SCAN and HSE06 on the channel's crystal in our DFT code (4 atoms): 11 s on 16 vCPUs (Intel Xeon).", "melt, quench and vibrations of the glass with PET-MAD, 6 runs (113 atoms): 2,374 to 2,473 s each on 4 vCPUs (AMD EPYC).", "r²SCAN relaxation of the glass in our DFT code, 6 runs (113 atoms): 120 to 765 s each on 16 vCPUs (AMD EPYC, Intel Xeon).", "levels of the glass in our DFT code, once with HSE06 and twice with dielectric-dependent PBE0, 6 runs (113 atoms): 198 to 462 s each on 16 vCPUs (AMD EPYC, Intel Xeon).", "melt and quench of the insulator on the channel with PET-MAD, 10 runs (303 atoms): 1,534 to 1,923 s each on 16 vCPUs (AMD EPYC, Intel Xeon).", "r²SCAN relaxation of the stack in our DFT code, 10 runs (393 atoms): 356 to 1,031 s each on 16 vCPUs (AMD EPYC, Intel Xeon)."]}